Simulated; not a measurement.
{"reaction": "RuCpEt(CO)2 → RuCp(CO)2 + Et", "what": "Loss of Et from dicarbonyl(cyclopentadienyl)(ethyl)ruthenium as a radical, in the gas", "ligands": {"Cp": "cyclopentadienyl", "Et": "ethyl", "CO": "carbonyl"}, "about": "Each species is calculated as one uncharged molecule in vacuum, in its lowest form found, whatever its form in a real solid, liquid or vapour. Molecules are chosen to fill series, and some have never been made.", "series": ["Loss of X from RuCp(CO)2X as a radical, in the gas"], "method": {"program": "The DFT code, in Gaussian basis sets, with all electrons and scalar relativity (X2C).", "structures": "Shapes, conformers and spins were searched with the learned potential OrbMol-v2. The lowest few of each spin were then relaxed in PBE0-D3(BJ), which also gave the harmonic vibrations. That used x2c-TZVPPall on C and H, and the energies' basis on other atoms.", "energies": "Single points on those structures, each with a search for lower electronic states, in x2c-TZVPPall (quadruple zeta from K on) with added diffuse functions, and with no counterpoise correction. Open shells are unrestricted, and so is a singlet where that lowers it. Each species has the spin that is lowest in ωB97M-V, which is the main method. ωB97M(2) is a double hybrid. Its second-order term can fail badly for a partly filled d shell, above all in the first row.", "CCSD(T)": "On restricted Hartree–Fock orbitals, in x2c-TZVPPall, plus MP2's change on going to x2c-QZVPPall with added diffuse functions. Hf to Hg instead have cc-pwCVTZ-PP and cc-pwCVQZ-PP, with core potentials. The valence is correlated, with any shells just under it, and the rest is frozen. It isn't extrapolated to a complete basis.", "thermal_terms": "An ideal gas at 1 bar, of rigid rotors with PBE0-D3(BJ)'s unscaled harmonic vibrations. The entropy of modes under about 100 cm⁻¹ is damped by Grimme's formula. Only one conformer counts, so entropies and free energies of floppy molecules are rough. All the methods share these terms, and the spin–orbit shift.", "charges_and_bond_orders": "Intrinsic charges and spin populations come from the DFT code's own form of intrinsic atomic orbitals, and bond orders are Wiberg–Mayer indices in similar orbitals.", "spin_orbit_coupling": "Its shift is that of self-consistent two-component PBE0, in a triple-zeta basis with spin–orbit core potentials on heavy atoms. A light degenerate radical has its first-order lowering instead, and a free F, Cl or Br atom has its hydride's shift plus that lowering (an atom's from the DFT code's built-in PBE atom)."}, "check_against_measurements": "This reaction counts as unchecked, as the check had too few cases like it. On 30 measured transition metals' bond enthalpies (nearly all to F, Cl or methyl, and none of them to Zr or Hf), ωB97M-V is off by a mean of 18 kJ/mol (4.8%), and passes the marks that were set beforehand.", "check_of_the_search": "Of 139 random reactions that were searched again, with 2.5 times the effort and other random starts, 0 of 263 species and 2 of 32 saddles came out over 4 kJ/mol lower. The largest fall in a barrier was 41 kJ/mol (13%). The reaction enthalpies moved by a mean of 0.1 kJ/mol (0.04%). That leaves out 1 whose repeat hadn't ended.", "products_less_reactants": {"enthalpy_at_298_K_kJ_per_mol": {"ωB97M-V": 218.6, "PBE0-D3(BJ)": 211.0, "r²SCAN-D4": 203.4, "ωB97M(2)": 237.3, "CCSD(T)": 232.9}, "agreement": "The 5 values agree on its sign. They span 34 kJ/mol, or 16% of ωB97M-V's.", "its_parts_kJ_per_mol": {"ωB97M-V electronic energy": 233.2, "spin–orbit shift": -0.2, "PBE0-D3(BJ) zero-point energy": -18.6, "heating to 298 K": 4.1}, "PBE0-D3(BJ)_entropy_at_298_K_J_per_mol_K": 197, "ωB97M-V_Gibbs_energy_at_1_bar_kJ_per_mol": {"298 K": 160, "500 K": 119, "700 K": 79}, "D3(BJ)_dispersion's_part_of_PBE0's_value_kJ_per_mol": 18.7}, "the_broken_bond_in_PBE0-D3(BJ)": {"ligand": "Et", "distances_Å": {"Ru–C": 2.145}, "bond_order": 0.7, "relaxed_force_constant_N_per_m": 186, "ligand's_intrinsic_charge_e": -0.2, "ligand's_Bader_charge_e": -0.19, "electronic_energy_to_part_the_unrelaxed_fragments_kJ_per_mol": 263, "their_relaxation_afterwards_kJ_per_mol": {"the rest": -2, "the ligand": -35}}, "ceilings_on_the_rate": {"method": "A rough ceiling, as no path was searched: the equilibrium constant, times the rate at which the two products would rejoin if every collision of hard spheres 5 Å across did so, and at most kT/h. A barrier to rejoining, a change of spin or the need to line up makes the real rate lower, perhaps by powers of ten. It's the forward rate alone, in the high-pressure limit, so a small molecule at a reactor's pressure can be far slower, and a surface far faster. The rates aren't checked against measurements, and an error of 10 kJ/mol changes one 8-fold at 300 °C. The methods share their entropies, whose error can be tenfold too, and isn't in the spread.", "200 °C": {"log10_of_the_rate_per_s": {"ωB97M-V": -3.9, "PBE0-D3(BJ)": -3.1, "r²SCAN-D4": -2.2, "ωB97M(2)": -6.0, "CCSD(T)": -5.5}, "spread_across_methods_in_powers_of_ten": 3.7, "in_ωB97M-V": {"set_by": "the products' parting", "ΔH_kJ_per_mol": 218, "log10_of_the_prefactor_of_exp(−ΔH/RT)_per_s": 20.2}}, "300 °C": {"log10_of_the_rate_per_s": {"ωB97M-V": 0.3, "PBE0-D3(BJ)": 1.0, "r²SCAN-D4": 1.7, "ωB97M(2)": -1.4, "CCSD(T)": -1.0}, "spread_across_methods_in_powers_of_ten": 3.1, "in_ωB97M-V": {"set_by": "the products' parting", "ΔH_kJ_per_mol": 218, "log10_of_the_prefactor_of_exp(−ΔH/RT)_per_s": 20.1}}, "400 °C": {"log10_of_the_rate_per_s": {"ωB97M-V": 3.2, "PBE0-D3(BJ)": 3.8, "r²SCAN-D4": 4.4, "ωB97M(2)": 1.8, "CCSD(T)": 2.1}, "spread_across_methods_in_powers_of_ten": 2.6, "in_ωB97M-V": {"set_by": "the products' parting", "ΔH_kJ_per_mol": 217, "log10_of_the_prefactor_of_exp(−ΔH/RT)_per_s": 20.1}}}, "species": [{"species": "RuCpEt(CO)2", "name": "dicarbonyl(cyclopentadienyl)(ethyl)ruthenium", "formula": "C9H10O2Ru", "spin": "singlet", "spins_tried": ["singlet", "triplet", "quintet"], "starts_relaxed": {"by the learned potential": 46, "by DFT, until clearly higher": 8}, "in_PBE0-D3(BJ)": {"bonds_to_the_centre": [{"ligand": "Cp", "count": 1, "binds": "by 5 of its 5 possible donor atoms", "distances_Å": {"Ru–C": [2.265, 2.267, 2.27, 2.273, 2.274]}, "sum_of_those_bonds'_orders": 1.09, "ligand's_intrinsic_charge_e": -0.31}, {"ligand": "Et", "count": 1, "distances_Å": {"Ru–C": 2.145}, "bond_order": 0.7, "relaxed_force_constant_N_per_m": 186, "ligand's_intrinsic_charge_e": -0.2}, {"ligand": "CO", "count": 2, "distances_Å": {"Ru–C": 1.85}, "bond_order": 1.09, "relaxed_force_constant_N_per_m": 352, "ligand's_intrinsic_charge_e": -0.07}], "angles_degrees": {"C–Ru–C": [87, 90], "C–Ru–Cp": [120, 130]}, "centre's_charge_e": {"intrinsic": 0.64, "Bader": 0.78}, "dipole_moment_D": 3.17, "highest_filled_level_eV": -6.56, "orbital_gap_eV": 5.87, "zero_point_energy_kJ_per_mol": 440.9, "entropy_at_298_K_J_per_mol_K": 464, "strongest_harmonic_infrared_bands_[cm⁻¹,km/mol]": [[601, 57], [824, 68], [2063, 937], [2117, 788], [3019, 50]], "atoms_Å": "Ru 0.000 0.000 0.000; C 1.289 1.782 0.540; C 2.094 0.604 0.635; C 1.554 -0.217 1.645; C 0.407 0.445 2.186; C 0.264 1.679 1.510; H 1.455 2.615 -0.124; H 2.965 0.384 0.038; H 1.936 -1.176 1.956; H -0.217 0.083 2.987; H -0.519 2.401 1.679; C -1.895 2.151 -1.152; C -1.936 0.813 -0.439; H -2.905 2.552 -1.292; H -1.441 2.069 -2.142; H -1.324 2.900 -0.599; H -2.527 0.107 -1.023; H -2.433 0.908 0.530; C 0.215 -0.192 -1.828; O 0.358 -0.303 -2.958; C -0.833 -1.652 0.067; O -1.346 -2.674 0.124"}}, {"species": "RuCp(CO)2", "name": "dicarbonyl(cyclopentadienyl)ruthenium", "formula": "C7H5O2Ru", "spin": "doublet", "⟨S²⟩_in_ωB97M-V": 0.754, "spins_tried": ["doublet", "quartet"], "starts_relaxed": {"by the learned potential": 30, "by DFT, until clearly higher": 2}, "in_PBE0-D3(BJ)": {"bonds_to_the_centre": [{"ligand": "Cp", "count": 1, "binds": "by 5 of its 5 possible donor atoms", "distances_Å": {"Ru–C": [2.25, 2.25, 2.255, 2.255, 2.285]}, "sum_of_those_bonds'_orders": 1.26, "ligand's_intrinsic_charge_e": -0.31}, {"ligand": "CO", "count": 2, "distances_Å": {"Ru–C": 1.868}, "bond_order": 1.11, "relaxed_force_constant_N_per_m": 325, "ligand's_intrinsic_charge_e": -0.11}], "angles_degrees": {"C–Ru–C": [91], "C–Ru–Cp": [130]}, "centre's_charge_e": {"intrinsic": 0.53, "Bader": 0.66}, "centre's_intrinsic_spin_population": 0.71, "dipole_moment_D": 3.28, "highest_filled_level_eV": -5.73, "orbital_gap_eV": 3.01, "zero_point_energy_kJ_per_mol": 266.5, "entropy_at_298_K_J_per_mol_K": 405, "strongest_harmonic_infrared_bands_[cm⁻¹,km/mol]": [[534, 51], [561, 33], [821, 57], [2054, 1095], [2112, 932]], "atoms_Å": "Ru 0.000 0.000 0.000; C 1.070 -0.689 1.898; C -0.329 -0.823 2.074; C -0.803 -1.778 1.120; C 0.298 -2.203 0.345; C 1.460 -1.513 0.815; H 1.719 -0.037 2.462; H -0.925 -0.329 2.824; H -1.821 -2.116 1.014; H 0.270 -2.922 -0.457; H 2.464 -1.635 0.439; C 0.510 0.172 -1.789; O 0.810 0.211 -2.893; C -1.561 0.971 -0.332; O -2.553 1.508 -0.528"}}, {"species": "Et", "name": "ethyl radical", "formula": "C2H5", "smiles": "[CH2]C", "spin": "doublet", "⟨S²⟩_in_ωB97M-V": 0.753}], "run_times": ["search over shapes, conformers and spins, with the learned potential OrbMol-v2, 3 runs (7 to 22 atoms): 14 to 168 s each on 4 vCPUs (AMD EPYC, Intel Xeon).", "PBE0-D3(BJ) relaxations and vibrations, in the DFT code (22 atoms): 647 s on 16 vCPUs (AMD EPYC).", "single points in four functionals, with PBE0's charges and bond orders, in the DFT code (22 atoms): 121 s on 16 vCPUs (AMD EPYC).", "PBE0-D3(BJ) relaxations and vibrations, in the DFT code (15 atoms): 591 s on 8 vCPUs (AMD EPYC).", "single points in four functionals, with PBE0's charges and bond orders, in the DFT code (15 atoms): 165 s on 8 vCPUs (AMD EPYC).", "PBE0-D3(BJ) relaxations and vibrations, in the DFT code (7 atoms): 20 s on 4 vCPUs (AMD EPYC).", "single points in four functionals, with PBE0's charges and bond orders, in the DFT code (7 atoms): 19 s on 4 vCPUs (AMD EPYC).", "PBE0 single points without and with spin–orbit coupling, in the DFT code, 2 runs (15 to 22 atoms): 18 to 89 s each on 8 vCPUs (AMD EPYC).", "CCSD(T) in a triple-zeta basis, and MP2 in a quadruple-zeta one, in the DFT code, 2 runs (15 to 22 atoms): 37 to 57 s each on one H200.", "PBE0 single points without and with spin–orbit coupling, in the DFT code (7 atoms): 6 s on 4 vCPUs (AMD EPYC).", "CCSD(T) in a triple-zeta basis, and MP2 in a quadruple-zeta one, in the DFT code (7 atoms): 9 s on 4 vCPUs (AMD EPYC).", "PBE0-D3(BJ) single points of the two unrelaxed fragments, in the DFT code (15 atoms): 8 s on 8 vCPUs (AMD EPYC)."]}